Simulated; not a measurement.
{"formula": "RhIn5", "space_group": "I4/mcm", "property": "electric field gradients and quadrupole couplings", "method": {"name": "r²SCAN", "program": "dft", "known_error": "In our tests on 74 crystals, 83 quadrupole couplings of various elements lay typically 10% from the measured ones, and within 25% four times in five, though small ones can be far off."}, "notes": ["The gradients are for atoms at rest. Vzz is the tensor's principal value of largest size. A coupling is the size of eQVzz/h, for the isotope's tabulated quadrupole moment Q (Stone, IAEA, INDC(NDS)-0833, 2021). A site's number counts its element's sites in the structure's order.", "Spin–orbit coupling is left out, which can move the gradients at and beside In. In our tests it moved some heavy elements' by next to nothing, and Bi's in Bi₂Se₃ by over half."], "caution": "Some of these results are doubtful; see the notes after them.", "structure": {"cell": {"a": 7.085, "c": 10.769}, "sites": [["Rh", "4a", 0, 0, 0.25], ["In", "4c", 0, 0, 0], ["In", "16l", 0.153, 0.653, 0.1437]], "relaxed_in": "r²SCAN", "starting_structure": "a guess, made by putting other elements into another crystal's structure, and relaxing or resizing it with learned potentials"}, "values": {"sites": {"Rh": {"Vzz_1e21_V_per_m2": null}, "In1": {"Vzz_1e21_V_per_m2": -21.2, "asymmetry": 0.0, "Vzz_axis": "along c (towards a neighbouring Rh)", "isotope": "115In", "quadrupole_coupling_size_MHz": 396, "highest_NQR_line_MHz": 66.0}, "In2": {"Vzz_1e21_V_per_m2": 6.49, "asymmetry": 0.43, "Vzz_axis": "at 83° to its shortest bond (to Rh)", "isotope": "115In", "quadrupole_coupling_size_MHz": 121, "highest_NQR_line_MHz": 19.9}}}, "ground_state": {"method": "r²SCAN", "program": "dft", "energy_above_hull_meV_per_atom": 7, "magnetic_order": "none"}, "notes_on_the_results": {"notes": ["In 10²¹ V/m², Vzz comes out as +0.37 (asymmetry 0.00) at Rh. That isn't given as a value, since it changes much with the k-points.", "By Löwdin's projections, In1's p orbital along the axis of Vzz holds 0.79 electrons, and the two across it 0.59 each on average; In2's p orbital along the axis of Vzz holds 0.58 electrons, and the two across it 0.67 each on average. These counts move charge from anions to cations, so they compare only between sites with like neighbours, and to about 0.03 electron. In our tests an imbalance of under 0.2 electron followed the gradient poorly.", "The remaining notes are on the crystal's structure and ground state.", "Learned potentials relaxed some other structures of this formula and put them higher, and DFT didn't calculate them, so one may still be lower."]}, "run_times": {"this_property": ["r²SCAN single point with electric field gradients (12 atoms, 9×9×9 k-mesh): 10 s on 16 vCPUs (AMD EPYC).", "r²SCAN single point with electric field gradients (12 atoms, 7×7×7 k-mesh): 17 s on 4 vCPUs (AMD EPYC).", "r²SCAN single point (12 atoms, 7×7×7 k-mesh): 21 s on 4 vCPUs (Intel Xeon).", "Together these used 5.2 vCPU-minutes."]}}